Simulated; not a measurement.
{"title": "A matched pair for the selective deposition of HfO₂: Hf(NMe₂)₄, with BuSH as the inhibitor, on W(110) and on hydroxylated Si₃N₄", "precursor": "Hf(NMe₂)₄ [tetrakis(dimethylamido)hafnium]", "inhibitor": "BuSH [butanethiol]", "co-reactant": "H₂O [water]", "series": ["Selective deposition: Hf(NMe₂)₄ [tetrakis(dimethylamido)hafnium], after each inhibitor, on two surfaces. The first is bare W(110), and the second is β-Si₃N₄(0001) with 6.0 OH and 6.0 NH per nm²", "Selective deposition: Hf(NMe₂)₄ [tetrakis(dimethylamido)hafnium], after BuSH [butanethiol], on two surfaces. The first is bare W(110), and the second is each member in turn"], "method": "Plane-wave PAW DFT, on periodic slabs. Learned potentials quenched any glass and proposed the poses and paths, and r²SCAN+rVV10 refined the lowest, so it gives the structures, bond lengths and charges. The other functionals' energies are single points on those structures, with hybrids only where the slab has a gap. A lower pose or path may exist, and only a few sorts of first reaction were searched. On a layer those were up to three sorts at what is left of the surface, and one attack on the inhibitor.", "known_errors": "Such calculations failed our test of whether they predict a measured selectivity. A kinetic rule, which we fixed beforehand, turned their energies into a call of growth on one surface, on the other, or with no selectivity. It was right for 22 of 50 published cases (44%), where always saying “no selectivity” is right for 25. Of the 25 selective cases it got 6 and had 3 backwards, and it called 9 of the other 25 selective. Where all the functionals agreed it was right for 19 of 38. On 24 further cases it got 11, as does that same guess. This tests the slabs, the energies and that rule together, and says nothing of any one energy's accuracy. The simpler comparisons of rates that are given here weren't tested themselves, and neither they nor the methods' agreement should be read as a forecast of whether or where a film grows. Each surface is one small, ideal patch, which is taken to stay as it is. A rate is that of the most reactive site that was found, however scarce, so a face with few such sites can seem as reactive as one with many. Steps, grain boundaries, dirt, later reactions, the precursor's decomposition in the gas and the growth of nuclei are left out, so a ratio of first steps' rates isn't a film's selectivity. This method's transition states missed our check against measurements: r²SCAN+rVV10 put 18 of 19, mostly of small molecules on silicon and metals, lower against the gas than experiments do, and was off by 0.38 eV on average (76% of their mean size, or 3.7 decades in a rate at 250 °C), and rev-vdW-DF2 by 0.30 eV (59%). A second check judged r²SCAN+rVV10's mean errors by pass marks that we fixed beforehand. Its measurements are mostly of small molecules, and its desorptions mostly of weakly bound ones, near 200 K. The 55 free-energy barriers to desorption from metals were 22% off, mostly too high, which passes, but is no better than guessing one value for all (rev-vdW-DF2 was 30% off, mostly too low, and misses). Without Au and Ag r²SCAN+rVV10's error is 32%, which would miss. The 31 on bare oxides and graphite were 18% off, which passes (rev-vdW-DF2 was 29% off, and misses). The 20 prefactors of desorption were 1.5 decades off, mostly too high, which only just passes, but is no better than guessing one value for all. The 16 free-energy barriers to a first reaction on metals were 26% off, mostly too low, which misses (rev-vdW-DF2 was 26% off, mostly too low, and misses). The 14 free-energy barriers to a layer's decomposition on metals were 51% off, mostly too high, which misses, and is no better than guessing one value for all (rev-vdW-DF2 was 50% off, and misses). The worst was four times too high, in a perfect layer that left its fragments no free site, and 3 more layers gave no value. The 10 chances that a precursor reacts at a collision were 4.2 decades off, too high in 8, which misses, and is no better than guessing one value for all (rev-vdW-DF2 was 4.0 decades off, too high in 8, and misses). About half of those references are our estimates from the dose that saturates a face, whereas the calculation is for its best site. The 12 chances that H₂ or CH₄ reacts at a collision with a metal were 1.6 decades off, too high in 12, which passes (rev-vdW-DF2 was 1.0 decades off, too high in 10, and passes). The 43 full layers' densities were 27% off, which misses. On metals the outcome was right for 42 of 43 molecules that react on heating, and 18 of 27 that leave whole, which misses. Another 5 of its slowest cases hadn't ended. No rate was checked for a precursor of Mo, Ru or Hf, on a native oxide, or for any precursor on a layer. The hydroxylated Si₃N₄ slab isn't in its lowest form. The values here count from the slab as it was prepared, unless they say otherwise.", "definitions": "Energies are electronic ones, in eV, with no zero-point term. A binding energy, a top and a reaction energy count from the surface and the molecule apart, and are negative where they lie lower. A reaction's top is its highest saddle, or what stands in for one, and its products may lie higher still. Its barrier is that top above the whole molecule's bound state, as it's given. No barrier was searched between that state and the gas or a path's start, so the desorption barrier is taken as the binding's size. A reaction's values are those of the site where its path was followed, and its product may lie lower at another. A table of the fastest reaction's rates takes each method's own fastest at each temperature. But on a layer each reaction's way in from the gas was followed too, and gives the top where it's the harder step. A layer's loss counts from the intact layer, with any co-reactant apart. It's that of one of the better-held molecules, so a weaker one may go sooner, and the last ones later. A method that has no value for it is given r²SCAN+rVV10's in the fates. Those and the uptakes are a freshly dosed layer's, before any co-reactant. A star marks what is bound to the surface, and ·H a molecule or ligand that has taken up a hydrogen.", "rates": {"about": "Rates are by transition-state theory, from each named method's energies on r²SCAN+rVV10's structures, with a value for each temperature. The spread is the range of the methods' logarithms. rev-vdW-DF2 and optB88-vdW are close kin, so their agreement shows little. Gases are ideal, with their translation, rigid rotation, symmetry number and spin. Calculated vibrations are r²SCAN+rVV10's harmonic ones, of the whole molecule and of the surface's light atoms that it engages. A small imaginary one counts as real, and any under 50 cm⁻¹ is raised to that. Estimated vibrations come from a rule of ours, which turns a gas's rigid motions into soft vibrations and is fitted to calculated ones, so their prefactors are only typical ones. On 919 calculated states, most of them outside that fit, it misses the free energy's thermal part by 12% on average (about 13-fold in a rate at 280 °C), and by far more with bulky ligands, so it's shifted to match a like calculated state where there is one. For a bulky precursor that is bonded or reacting on an insulator's layer, that shift instead comes from fits of ours to how tightly its structure is held, made on about 4,000 calculated states. With each face left out in turn, they miss those states' thermal part by 5% on average (about threefold in a rate at 250 °C). They're less sure in the most crowded states, and at a top that is no saddle. On a conductor's layer the same fits are used, and are less sure, since they were made on insulators. They're corrected there by half of their mean miss on the clean face, for that precursor or else for others. Every site is taken to cover 0.2 nm², to match the calculated one, to ignore its neighbours and to trap each molecule that strikes it while it's empty. Desorption follows from that by detailed balance. “At once” marks a constant over kT/h, about 10¹³ s⁻¹, where this theory fails and no spread is given. A reaction's rate is how fast an unreacted site is converted for good, if that were its only reaction. A product can fall back until its by-product leaves, or until a further step uses it up, which is assumed to take a second. Only the time that a site spends unreacted is counted, so a rate can exceed that step's. A reaction with no barrier, whose product lies below the bound molecule, is taken straight from the gas, with no wait as that molecule, so its rate is an upper limit. A layer's group that leaves as a molecule counts as lost only once it's in the gas. An H atom that splits off an arriving molecule on a metal is assumed not to return. The rate includes the wait for a molecule, so it can't exceed the collisions, and methods that all reach that limit may still differ on the barrier. Tunnelling, other conformers and a weakly bound molecule's free gliding are left out, so the spread isn't the whole error. These are single steps on an ideal face, and not rates of growth.", "celsius": [150, 250, 350], "pressures_Pa": {"precursor": 10, "inhibitor": 100, "co-reactant": 100}}, "surfaces": {"W(110)": {"is": "bare W(110)", "work_function_eV": {"r²SCAN+rVV10": 4.99}}, "hydroxylated Si₃N₄": {"is": "β-Si₃N₄(0001) with 6.0 OH and 6.0 NH per nm²", "note": "The crystal's own narrow channels run straight through the slab, to its held back. Its lowest empty level lies at its back.", "slab's_band_edges_from_the_vacuum_eV": {"r²SCAN+rVV10": {"highest_filled": -6.61, "lowest_empty": -1.92}, "HSE06-D3(BJ)": {"highest_filled": -7.25, "lowest_empty": -2.17}}}}, "precursor_on_the_clean_surfaces": {"W(110)": {"cell": "1.13 nm², 64 atoms before the gas, 3×3 k-points and 510 eV", "whole_molecule": {"held_by": "3 bonds between its Hf and the face's W and 3 bonds between its N and the face's W", "shortest_distances_Å": {"its Hf to the face's W": 2.97, "its N to the face's W": 2.3}, "its_most_stretched_bond": "Hf–N, by 7%", "bader_charge_of_the_bound_molecule_e": -0.37, "binding_energy_eV": {"r²SCAN+rVV10": -4.02, "rev-vdW-DF2": -3.41, "optB88-vdW": -3.36, "spread": "0.66 eV (16%)"}, "vibrations": "calculated", "desorption": {"log10_prefactor_per_second_at_250_C": 23.8, "log10_rate_constant_per_second": {"r²SCAN+rVV10": [-23.7, -14.6, -8.5], "rev-vdW-DF2": [-16.6, -8.8, -3.6], "optB88-vdW": [-15.9, -8.3, -3.2], "spread": [7.8, 6.3, 5.3]}}}, "fastest_reaction_by_r²SCAN+rVV10_at_250_C": {"equation": "Hf(NMe₂)₄ → C₈H₂₃HfN₄* + H*, by C–H scission", "sort": "scission of one of its C–H bonds", "lengths_at_its_top_Å": {"C–H, parting": 1.48}, "bader_charge_of_the_gas's_atoms_at_its_end_e": -1.24, "reaction_energy_eV": {"r²SCAN+rVV10": -4.89, "rev-vdW-DF2": -4.13, "optB88-vdW": -3.96, "spread": "0.93 eV (19%)"}, "vibrations": "calculated", "log10_prefactor_per_second_at_250_C": 13.2}, "other_reactions": [{"equation": "Hf(NMe₂)₄ → Hf(NMe₂)₃* + NMe₂*", "doubts": ["Some of these results are doubtful; see the notes after them."], "r²SCAN+rVV10": {"reaction_energy_eV": -4.24}, "notes_on_the_results": {"doubts": ["At 250 °C its product mostly falls back.", "One of its bonds parts where no saddle was located, so its saddle is that of another stage."]}}]}, "hydroxylated Si₃N₄": {"cell": "1.50 nm², 150 atoms before the gas, 1×1 k-points and 540 eV", "whole_molecule": {"held_by": "2 hydrogen bonds between its N and the face's H", "shortest_distances_Å": {"its N to the face's H": 1.76}, "bader_charge_of_the_bound_molecule_e": 0.15, "binding_energy_eV": {"r²SCAN+rVV10": -1.04, "rev-vdW-DF2": -0.86, "optB88-vdW": -1.18, "HSE06-D3(BJ)": -1.03, "ωB97M-V": -1.05, "spread": "0.32 eV (31%)"}, "vibrations": "calculated", "desorption": {"log10_prefactor_per_second_at_250_C": 20.6, "log10_rate_constant_per_second": {"r²SCAN+rVV10": [9.3, 11.5, 12.9], "rev-vdW-DF2": [11.4, "at once", "at once"], "optB88-vdW": [7.6, 10.1, 11.8], "HSE06-D3(BJ)": [9.4, 11.6, 13.0], "ωB97M-V": [9.2, 11.4, 12.8], "spread": [3.8, null, null]}}}, "fastest_reaction_by_r²SCAN+rVV10_at_250_C": {"equation": "O–H* + Hf(NMe₂)₄ → O–Hf(NMe₂)₃* + HNMe₂", "doubts": ["Some of these results are doubtful; see the notes after them."], "sort": "exchange of its NMe₂ with the face's O–H", "lengths_at_its_top_Å": {"O–H, parting": 1.16, "H–N, forming": 1.34, "Hf–O, forming": 3.83}, "reaction_energy_with_the_by_product_in_the_gas_eV": {"r²SCAN+rVV10": -1.59, "rev-vdW-DF2": -1.44, "optB88-vdW": -1.69, "HSE06-D3(BJ)": -1.73, "ωB97M-V": -1.68, "spread": "0.29 eV (18%)"}, "desorption_barrier_of_the_by_product_eV": {"r²SCAN+rVV10": 0.32, "rev-vdW-DF2": 0.21, "optB88-vdW": 0.32, "HSE06-D3(BJ)": 0.19, "ωB97M-V": 0.33, "spread": "0.14 eV (44%)"}, "vibrations": "calculated", "notes_on_the_results": {"doubts": ["Another proposed path, which might be lower, came to nothing in DFT."]}}, "other_reactions": [{"equation": "N–H* + Hf(NMe₂)₄ → N–Hf(NMe₂)₃* + HNMe₂", "doubts": ["Some of these results are doubtful; see the notes after them."], "notes_on_the_results": {"doubts": ["Its top is a constrained structure, and no saddle."]}}]}}, "inhibitor_on_the_clean_surfaces": {"W(110)": {"cell": "1.13 nm², 64 atoms before the gas, 3×3 k-points and 510 eV", "whole_molecule": {"held_by": "2 bonds between its S and the face's W", "shortest_distances_Å": {"its S to the face's W": 2.42}, "bader_charge_of_the_bound_molecule_e": -0.22, "binding_energy_eV": {"r²SCAN+rVV10": -2.16, "rev-vdW-DF2": -1.87, "optB88-vdW": -1.83, "spread": "0.33 eV (15%)"}, "vibrations": "calculated", "desorption": {"log10_prefactor_per_second_at_250_C": 18.3, "log10_rate_constant_per_second": {"r²SCAN+rVV10": [-6.5, -1.8, 1.4], "rev-vdW-DF2": [-3.0, 1.1, 3.8], "optB88-vdW": [-2.5, 1.5, 4.2], "spread": [4.0, 3.3, 2.8]}}}, "fastest_reaction_by_r²SCAN+rVV10_at_250_C": {"equation": "BuSH → SBu* + H*, by S–H scission", "doubts": ["Some of these results are doubtful; see the notes after them."], "sort": "scission of its S–H bond", "bader_charge_of_the_gas's_atoms_at_its_end_e": -1.09, "reaction_energy_eV": {"r²SCAN+rVV10": -3.86, "rev-vdW-DF2": -3.41, "optB88-vdW": -3.32, "spread": "0.54 eV (14%)"}, "vibrations": "calculated", "notes_on_the_results": {"doubts": ["No barrier was found on the path to its product, so its rate is an upper limit."]}}, "other_reactions": [{"equation": "BuSH → C₄H₉* + S* + H*, in which further bonds part too", "doubts": ["Some of these results are doubtful; see the notes after them."], "r²SCAN+rVV10": {"reaction_energy_eV": -5.55}, "notes_on_the_results": {"doubts": ["Bonds other than its own changed too, and the energies include that.", "A path with a saddle 0.62 eV lower was passed over, for its poorer product or its other stages.", "Its reaction energy is that of a lower form of the product, to which no way was calculated."]}}]}, "hydroxylated Si₃N₄": {"cell": "1.50 nm², 150 atoms before the gas, 1×1 k-points and 540 eV", "whole_molecule": {"held_by": "1 hydrogen bond between its S and the face's H", "shortest_distances_Å": {"its S to the face's H": 2.36}, "bader_charge_of_the_bound_molecule_e": 0.05, "binding_energy_eV": {"r²SCAN+rVV10": -0.62, "rev-vdW-DF2": -0.54, "optB88-vdW": -0.71, "HSE06-D3(BJ)": -0.64, "ωB97M-V": -0.65, "spread": "0.17 eV (27%)"}, "vibrations": "calculated", "desorption": {"log10_prefactor_per_second_at_250_C": 17.0, "log10_rate_constant_per_second": {"r²SCAN+rVV10": [11.0, 12.1, 12.9], "rev-vdW-DF2": [11.9, 12.9, "at once"], "optB88-vdW": [9.9, 11.2, 12.2], "HSE06-D3(BJ)": [10.7, 11.9, 12.7], "ωB97M-V": [10.6, 11.9, 12.7], "spread": [2.0, 1.7, null]}}}, "fastest_reaction_by_r²SCAN+rVV10_at_250_C": {"equation": "OH* + BuSH → SBu* + H₂O", "sort": "condensation of its S–H with the face's O–H group", "lengths_at_its_top_Å": {"S–H, parting": 1.95, "Si–O, parting": 1.85, "H–O, forming": 1.02, "Si–S, forming": 2.78}, "reaction_energy_with_the_by_product_in_the_gas_eV": {"r²SCAN+rVV10": 0.8, "rev-vdW-DF2": 0.76, "optB88-vdW": 0.66, "HSE06-D3(BJ)": 0.6, "ωB97M-V": 0.73, "spread": "0.20 eV (25%)"}, "the_same_with_the_product_settled_to_a_lower_form_which_the_rates_do_not_use_eV": {"r²SCAN+rVV10": 0.4, "rev-vdW-DF2": 0.33, "optB88-vdW": 0.26, "HSE06-D3(BJ)": 0.19, "ωB97M-V": 0.34, "spread": "0.21 eV (53%)"}, "desorption_barrier_of_the_by_product_eV": {"r²SCAN+rVV10": 0.49, "rev-vdW-DF2": 0.44, "optB88-vdW": 0.48, "HSE06-D3(BJ)": 0.43, "ωB97M-V": 0.43, "spread": "0.06 eV (12%)"}, "vibrations": "calculated", "log10_prefactor_per_second_at_250_C": 11.1}, "other_reactions": [{"equation": "BuSH → SBu* + H*, by S–H scission, opening one of the face's Si–N bonds", "doubts": ["Some of these results are doubtful; see the notes after them."], "r²SCAN+rVV10": {"reaction_energy_eV": 1.03}, "notes_on_the_results": {"doubts": ["At 250 °C its product mostly falls back.", "A stretch of its way has no located saddle, and a higher one may lie there.", "One of its bonds parts where no saddle was located, so its saddle is that of another stage.", "A path with a saddle 0.13 eV lower was passed over, for its poorer product or its other stages."]}}]}}, "inhibitor_layers": {"W(110)": {"form": "a layer of C₄H₉S from BuSH, held by S–W bonds (BuSH → C₄H₉S* + ½ H₂)", "molecules_in_the_cell": 9, "molecules_per_nm2": 6.1, "height_Å": 8.1, "bonds_to_the_face": {"S–W": {"for_each_molecule": 2.9, "mean_Å": 2.48}}, "share_of_the_face_hidden_from_above": 0.99, "widest_opening_from_above_Å": 0.4, "widest_opening_with_one_missing_Å": 3.0, "energy_of_adding_the_first_eV": {"r²SCAN+rVV10": -2.84, "rev-vdW-DF2": -2.58, "optB88-vdW": -2.56, "spread": "0.28 eV (10%)"}, "loss_by_heat": {"equation": "C₄H₉S* → C₄H₉* + S*", "doubts": ["Some of these results are doubtful; see the notes after them."], "vibrations": "calculated and estimated", "notes_on_the_results": {"doubts": ["By r²SCAN+rVV10 at 250 °C its product mostly falls back, so its rate of crossing is an upper limit on its decomposing by this path.", "In C₄H₉S* → C₄H₉* + S* nothing was followed to the gas. Its products were reached by no joined path, and may still lie far above their lowest places. So the molecule may decompose nearly as fast as it crosses that top.", "Its reaction energy is that of a lower form of the product, to which no way was calculated.", "The layer is crowded, in that its weakest molecule gains 0.6 eV less than a lone one in r²SCAN+rVV10. Any one molecule's loss can relieve that, so a fast loss may only thin the layer."]}}, "loss_by_H₂O": {"equation": "C₄H₉S* + H₂O → BuSH + OH*", "doubts": ["Some of these results are doubtful; see the notes after them."], "note": "In r²SCAN+rVV10 its top is crossed far faster than this, and the rate is set by the escape of what leaves.", "vibrations": "calculated", "notes_on_the_results": {"doubts": ["This is of H₂O's binding. The face has rearranged under the bound molecule, in that 1 of its W–S bonds parted. The binding includes that, and no barrier to it was searched for.", "The layer is crowded, in that its weakest molecule gains 0.6 eV less than a lone one in r²SCAN+rVV10. Any one molecule's loss can relieve that, so a fast loss may only thin the layer."]}}}, "hydroxylated Si₃N₄": {"no_layer": "No layer was built, since by r²SCAN+rVV10 the whole molecule leaves within a second even at 100 °C, and no reaction that was found would leave a lasting product within an hour at 1 kPa and up to 400 °C."}}, "precursor_on_a_full_layer": {"W(110)": {"note": "These take the layer as given, though r²SCAN+rVV10 doesn't show it to stay at 150 or 250 or 350 °C.", "cell": "1.48 nm², with 210 atoms in the slab and its layer, 2×2 k-points and a cutoff of 510 eV", "whole_molecule": {"held_by": "no bond or hydrogen bond, going by distances", "shortest_distances_Å": {"its H to an inhibitor's H": 2.23}, "height_of_its_Hf_above_the_undisturbed_layer's_highest_heavy_atom_Å": 4.3, "bader_charge_of_the_bound_molecule_e": 0.01, "binding_energy_eV": {"r²SCAN+rVV10": -0.49, "rev-vdW-DF2": -0.42, "optB88-vdW": -0.67, "spread": "0.25 eV (51%)"}, "vibrations": "estimated", "desorption": {"log10_rate_constant_per_second": {"r²SCAN+rVV10": ["at once", "at once", "at once"], "rev-vdW-DF2": ["at once", "at once", "at once"], "optB88-vdW": [12.4, "at once", "at once"]}}}}}, "precursor_on_a_layer_with_one_molecule_missing": {"W(110)": {"note": "These take the layer as given, though r²SCAN+rVV10 doesn't show it to stay at 150 or 250 or 350 °C.", "cell": "1.48 nm², with 196 atoms in the slab and its layer, 2×2 k-points and a cutoff of 510 eV", "whole_molecule": {"held_by": "no bond or hydrogen bond, going by distances", "shortest_distances_Å": {"its N to an inhibitor's H": 2.6}, "height_of_its_Hf_above_the_undisturbed_layer's_highest_heavy_atom_Å": 3.1, "bader_charge_of_the_bound_molecule_e": 0.01, "binding_energy_eV": {"r²SCAN+rVV10": -0.66, "rev-vdW-DF2": -0.57, "optB88-vdW": -0.87, "spread": "0.30 eV (45%)"}, "vibrations": "estimated", "desorption": {"log10_rate_constant_per_second": {"r²SCAN+rVV10": [12.6, "at once", "at once"], "rev-vdW-DF2": ["at once", "at once", "at once"], "optB88-vdW": [10.1, 11.8, 13.0]}}}, "fastest_reaction_by_r²SCAN+rVV10_at_250_C": {"equation": "Hf(NMe₂)₄ → C₈H₂₃HfN₄* + H*, by C–H scission", "doubts": ["Its way in between the inhibitors wasn't followed all the way from the gas, and may have a higher point.", "Some of these results are doubtful; see the notes after them."], "sort": "scission of one of its C–H bonds", "lengths_at_its_top_Å": {"C–H, parting": 1.94}, "reaction_energy_eV": {"r²SCAN+rVV10": 0.34, "rev-vdW-DF2": 0.52, "optB88-vdW": 0.22, "spread": "0.30 eV (88%)"}, "vibrations": "estimated", "log10_prefactor_per_second_at_250_C": 8.5, "notes_on_the_results": {"doubts": ["Its saddle wasn't followed down to the reactants and the products.", "Its product has a HfC₈H₂₃N₄ with no bond to the face or the layer. Whether that would stay wasn't calculated.", "The search met a form of the layer that lies 0.20 eV below the one that it was given, and its energies count from that."]}}, "notes_on_the_results": {"doubts": ["The search met a form of the layer that lies 0.20 eV below the one that it was given, and its energies count from that."]}}}, "comparison": {"about": "These are calculated steps on ideal slabs, and no forecast of whether or where a film grows, even where the methods agree. A rule that we built on such steps called 22 of 50 published cases of selective deposition rightly (44%), where always saying “no selectivity” gets 25. What follows comes from the same states as the rates above. The precursor's uptake is how often an empty site gains it for at least a second. Where the bound molecule stays that long, every collision is assumed to count, less any that a calculated saddle before that state turns back. Otherwise it's the collisions times the chance of its likeliest reaction that leaves its central atom there. It has a range where a product can fall back or carry that atom off, or where the whole molecule, if it ignored its neighbours, would fill most sites but leaves within a second, as the further step that uses that state up takes a second or no time. Where r²SCAN+rVV10 has a by-product leave within that second, its calculated exit is the further step, and gives no range. By our own criterion the inhibitor stays where a lone molecule takes the layer's form within 100 s at 100 Pa, and then can't return to the gas within a second. A form that loses an H to a metal, or an acidic one to a bare metallic nitride's N or a metal's adsorbed O (whose hop to the metal is assumed), stays instead unless it's over 0.2 eV uphill in free energy, with that H adsorbed or gone as H₂ at 0.1 Pa, and always where we lack the H's energy. The layer is then taken to be complete, unless heat removes one of its molecules, or takes one over the top of a scission on a metal (other than a β hydrogen's), within a second, which may only thin it, and the precursor then has no rate. Nor has it where a form that wouldn't last crosses such a top, or loses one of two fragments other than H, sooner than it returns to the gas. Otherwise, where no form stays the surface is taken to be clean, though a few molecules may still break there, and where only another form does, whose layer wasn't calculated, the precursor has no rate. A layer is full by our own cut-off on what a further molecule gains, and a missing molecule's site is as it was before the inhibitor came. Further bonds, cross-links and reactions of a molecule's leftover ligands are left out, and only a few sorts of loss were searched. A form that has given off a by-product is assumed not to return, though on a hydroxylated oxide it might, by taking a neighbouring OH's proton.", "the_inhibitor's_fate": {"W(110)": {"r²SCAN+rVV10": ["thins or decomposes", "thins or decomposes", "thins or decomposes"], "rev-vdW-DF2": ["thins or decomposes", "thins or decomposes", "thins or decomposes"], "optB88-vdW": ["thins or decomposes", "thins or decomposes", "thins or decomposes"]}, "hydroxylated Si₃N₄": {"r²SCAN+rVV10": ["reacts too slowly to stay", "reacts too slowly to stay", "reacts too slowly to stay"], "rev-vdW-DF2": ["reacts too slowly to stay", "reacts too slowly to stay", "reacts too slowly to stay"], "optB88-vdW": ["reacts too slowly to stay", "reacts too slowly to stay", "reacts too slowly to stay"], "HSE06-D3(BJ)": ["reacts too slowly to stay", "reacts too slowly to stay", "reacts too slowly to stay"], "ωB97M-V": ["reacts too slowly to stay", "reacts too slowly to stay", "reacts too slowly to stay"]}}, "log10_of_the_precursor's_uptake_on_W(110)_over_that_on_hydroxylated Si₃N₄": {"without the inhibitor": {"r²SCAN+rVV10": [0.0, 0.0, 0.1], "rev-vdW-DF2": [0.0, 0.0, 0.3], "optB88-vdW": [0.0, 0.0, 0.0], "spread": [0.0, 0.0, 0.3]}}, "at_250_C": {"without the inhibitor": "By r²SCAN+rVV10, on W(110) the precursor binds by 4.0 eV and stays, and is assumed to be taken up at every collision, which is an upper limit, as any barrier on its way in is left out. On hydroxylated Si₃N₄ the precursor is taken up by reacting (O–H* + Hf(NMe₂)₄ → O–Hf(NMe₂)₃* + HNMe₂), at about 10^4 s⁻¹. Its calculated uptake is within tenfold on the two by all 3 methods. It's over 1 s⁻¹ on both by all 3 methods."}}, "run_times": {"about": "Measured hours of all the calculations that this pair draws on, most of which other records share. A card is a GPU.", "programs": ["dft", "dft", "PET-MAD-S 1.6.0", "dft-python", "simple-dftd3 1.7"], "r²SCAN+rVV10": {"core_hours": 1680.18}, "rev-vdW-DF2": {"core_hours": 232.37}, "optB88-vdW": {"core_hours": 250.29}, "HSE06-D3(BJ)": {"core_hours": 0.28, "card_hours": 0.09}, "ωB97M-V": {"core_hours": 0.67, "card_hours": 0.21}, "searches, and other runs": {"core_hours": 768.22, "card_hours": 0.26}}}